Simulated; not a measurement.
{"formula": "Hf2NiPdSn2", "space_group": "Pm", "property": "electric field gradients and quadrupole couplings", "method": {"name": "r²SCAN", "program": "our DFT code", "known_error": "In our tests on 74 crystals, 83 quadrupole couplings of various elements lay typically 10% from the measured ones, and within 25% four times in five, though small ones can be far off."}, "notes": ["The gradients are for atoms at rest. Vzz is the tensor's principal value of largest size. A coupling is the size of eQVzz/h, for the isotope's tabulated quadrupole moment Q (Stone, IAEA, INDC(NDS)-0833, 2021). A site's number counts its element's sites in the structure's order.", "Spin–orbit coupling is left out, which can move the gradients at and beside Hf and Sn. In our tests it moved some heavy elements' by next to nothing, and Bi's in Bi₂Se₃ by over half.", "The gradient at Ni1, Ni2, Ni3 and Ni4 is less sure than the known error says. In our repeats of gradients over 0.3 × 10²¹ V/m² that passed our other checks, our DFT code's and VASP's sizes differed by over a quarter at 17 of 48 sites of Ni and 12 of 44 of Ir, against 4% of all others.", "The remaining notes are on the crystal's structure and ground state.", "In an intermetallic compound, boride, carbide or silicide of a transition metal, the gap in r²SCAN can be too wide as well as too narrow."], "caution": "Some of these results are doubtful; see the notes after them.", "values": {"sites": {"Hf1": {"Vzz_1e21_V_per_m2": -0.65, "asymmetry": 0.56, "Vzz_axis": "at 25° to its shortest bond (to Ni)", "isotope": "177Hf", "quadrupole_coupling_size_MHz": 53.1, "highest_NQR_line_MHz": 11.0}, "Hf2": {"Vzz_1e21_V_per_m2": 0.7, "asymmetry": 0.19, "Vzz_axis": "at 48° to its shortest bond (to Ni)", "isotope": "177Hf", "quadrupole_coupling_size_MHz": 56.7, "highest_NQR_line_MHz": 12.1}, "Hf3": {"Vzz_1e21_V_per_m2": 0.87, "asymmetry": 0.02, "Vzz_axis": "at 44° to its shortest bond (to Ni)", "isotope": "177Hf", "quadrupole_coupling_size_MHz": 71.0, "highest_NQR_line_MHz": 15.2}, "Hf4": {"Vzz_1e21_V_per_m2": 0.98, "asymmetry": 0.05, "Vzz_axis": "at 47° to its shortest bond (to Ni)", "isotope": "177Hf", "quadrupole_coupling_size_MHz": 79.7, "highest_NQR_line_MHz": 17.1}, "Hf5": {"Vzz_1e21_V_per_m2": -0.56, "asymmetry": 0.68, "Vzz_axis": "towards a neighbouring Pd", "isotope": "177Hf", "quadrupole_coupling_size_MHz": 45.2, "highest_NQR_line_MHz": 9.23}, "Hf6": {"Vzz_1e21_V_per_m2": 0.91, "asymmetry": 0.67, "Vzz_axis": "at 17° to its shortest bond (to Ni)", "isotope": "177Hf", "quadrupole_coupling_size_MHz": 74.1, "highest_NQR_line_MHz": 15.1}, "Hf7": {"Vzz_1e21_V_per_m2": 1.14, "asymmetry": 0.78, "Vzz_axis": "at 59° to its shortest bond (to Ni)", "isotope": "177Hf", "quadrupole_coupling_size_MHz": 92.8, "highest_NQR_line_MHz": 18.6}, "Hf8": {"Vzz_1e21_V_per_m2": 1.07, "asymmetry": 0.52, "Vzz_axis": "at 56° to its shortest bond (to Ni)", "isotope": "177Hf", "quadrupole_coupling_size_MHz": 87.6, "highest_NQR_line_MHz": 18.2}, "Ni1": {"Vzz_1e21_V_per_m2": -0.199, "asymmetry": 0.46, "isotope": "61Ni", "quadrupole_coupling_size_MHz": 0.779, "highest_NQR_line_MHz": 0.403}, "Ni2": {"Vzz_1e21_V_per_m2": -0.84, "asymmetry": 0.23, "isotope": "61Ni", "quadrupole_coupling_size_MHz": 3.28, "highest_NQR_line_MHz": 1.66}, "Ni3": {"Vzz_1e21_V_per_m2": 0.193, "asymmetry": 0.44, "isotope": "61Ni", "quadrupole_coupling_size_MHz": 0.755, "highest_NQR_line_MHz": 0.389}, "Ni4": {"Vzz_1e21_V_per_m2": -0.75, "asymmetry": 0.1, "isotope": "61Ni", "quadrupole_coupling_size_MHz": 2.92, "highest_NQR_line_MHz": 1.46}, "Pd1": {"Vzz_1e21_V_per_m2": null}, "Pd2": {"Vzz_1e21_V_per_m2": null}, "Pd3": {"Vzz_1e21_V_per_m2": null}, "Pd4": {"Vzz_1e21_V_per_m2": null}, "Sn1": {"Vzz_1e21_V_per_m2": 1.63, "asymmetry": 0.13}, "Sn2": {"Vzz_1e21_V_per_m2": 0.94, "asymmetry": 0.22}, "Sn3": {"Vzz_1e21_V_per_m2": 1.27, "asymmetry": 0.06}, "Sn4": {"Vzz_1e21_V_per_m2": 1.56, "asymmetry": 0.53}, "Sn5": {"Vzz_1e21_V_per_m2": 1.73, "asymmetry": 0.91}, "Sn6": {"Vzz_1e21_V_per_m2": -1.93, "asymmetry": 0.02}, "Sn7": {"Vzz_1e21_V_per_m2": 1.01, "asymmetry": 0.33}, "Sn8": {"Vzz_1e21_V_per_m2": -0.61, "asymmetry": 0.24}}}, "structure": {"cell": {"a": 7.608, "b": 4.382, "c": 14.546, "beta": 99.85}, "sites": [["Hf", "1a", 0, 0, 0], ["Hf", "1a", 0.2426, 0, 0.7502], ["Hf", "1a", 0.4917, 0, 0.5021], ["Hf", "1a", 0.747, 0, 0.2444], ["Hf", "1b", 0.006, 0.5, 0.5039], ["Hf", "1b", 0.2469, 0.5, 0.2445], ["Hf", "1b", 0.5021, 0.5, 0.0035], ["Hf", "1b", 0.7597, 0.5, 0.7556], ["Ni", "1a", 0.1863, 0, 0.5651], ["Ni", "1a", 0.6878, 0, 0.0623], ["Ni", "1a", 0.9403, 0, 0.8155], ["Ni", "1b", 0.187, 0.5, 0.0616], ["Pd", "1a", 0.4339, 0, 0.31], ["Pd", "1b", 0.4375, 0.5, 0.8146], ["Pd", "1b", 0.6872, 0.5, 0.5658], ["Pd", "1b", 0.9368, 0.5, 0.3106], ["Sn", "1a", 0.1237, 0, 0.3796], ["Sn", "1a", 0.3716, 0, 0.1191], ["Sn", "1a", 0.6328, 0, 0.8787], ["Sn", "1a", 0.8809, 0, 0.6296], ["Sn", "1b", 0.1217, 0.5, 0.8787], ["Sn", "1b", 0.368, 0.5, 0.6256], ["Sn", "1b", 0.6248, 0.5, 0.3759], ["Sn", "1b", 0.8741, 0.5, 0.1196]], "relaxed_in": "r²SCAN", "starting_structure": "a calculated one from the Open Quantum Materials Database"}, "ground_state": {"method": "r²SCAN", "program": "our DFT code", "energy_above_hull_meV_per_atom": 12, "magnetic_order": "none"}, "notes_on_the_results": {"notes": ["In 10²¹ V/m², Vzz comes out as +1.19 (asymmetry 0.40) at Pd1, −0.34 (asymmetry 0.33) at Pd2, −0.14 (asymmetry 0.09) at Pd3 and +1.08 (asymmetry 0.38) at Pd4. That isn't given as a value, since it's what is left of large parts that cancel, on which our codes have disagreed.", "Where the asymmetry is near 1, Vzz's sign and axis say little."]}, "run_times": {"this_property": ["Our DFT code, r²SCAN single point with electric field gradients (24 atoms, 80 k-points): 90 s on 16 vCPUs (Intel Xeon)."]}}